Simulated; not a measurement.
{"title": "Selective deposition: HfCp(NMe₂)₃ [(cyclopentadienyl)tris(dimethylamido)hafnium] on a layer of the inhibitor MeSH [methanethiol] on bare Cu(111)", "layer": {"each_molecule_binds_by": "MeSH → CH₃S* + ½ H₂", "molecules_in_the_full_cell": 9, "molecules_per_nm2": 6.1, "note": "The layer is taken as given here, whether or not it would form and last at a process's temperature."}, "notation": "A star marks what is bound to the surface, and an inhibitor's group is written as its formula in square brackets.", "series": [{"series": "Selective deposition: HfCp(NMe₂)₃ [(cyclopentadienyl)tris(dimethylamido)hafnium] on a layer of MeSH [methanethiol] on each surface", "what_changes": "the surface"}, {"series": "Selective deposition: each precursor on a layer of MeSH [methanethiol] on bare Cu(111)", "what_changes": "the precursor"}, {"series": "Selective deposition: HfCp(NMe₂)₃ [(cyclopentadienyl)tris(dimethylamido)hafnium] on a layer of each inhibitor on bare Cu(111)", "what_changes": "the inhibitor"}], "method": {"slab": "The slab was cut from the bulk crystal, with 4 atomic layers. The lowest 2 are held at the bulk's places. Its pattern was then repeated in a wider cell. Learned potentials proposed the layer's packing. For this record DFT relaxed all but the 54 held atoms of the slab's 153 (Cu₁₀₈C₉H₂₇S₉), in a periodic cell of 13.08 by 13.08 Å at 120° (1.48 nm²) that is 30 Å high. Those atoms and that height are the full layer's.", "dft": "Plane-wave PAW DFT, with a cutoff of 510 eV (around which the plane waves fade out), a 2×2 mesh of k-points shifted from Γ by 0.5 and 0.5 of a step, Gaussian smearing of 0.2 eV and a dipole correction. Each gas is one molecule in a box, at the same cutoff. Structures were converged on r²SCAN+rVV10's own forces, to 0.05 eV/Å, or at worst 0.1, unless a doubt says otherwise, by our optimiser, in which a learned potential only chooses the next point. Each energy is then a single point with a search for lower electronic states, magnetic ones included. The values in optB88-vdW and rev-vdW-DF2 are such single points on r²SCAN+rVV10's structures, and not those methods' own minima or saddles. The values on a finer k-mesh are single points on the same structures.", "search": "The structures were proposed by the potential PET-MAD (PET-MAD-S 1.6, learned from r²SCAN without spin), with D3(BJ) added. For binding, the whole precursor was dropped on the layer from up to 28 starts, and the lowest were briefly annealed with the layer. A reaction's own start counts as bound too, unless the potential's way in to it has a hump that would hinder it. A lower start behind such a hump is noted, or listed as a reaction if it binds by over 1.8 eV. Each search's energies count from the lowest, in DFT, of a few forms of the layer alone, among them any lower one that it had itself made. These reactions were searched, unless a note says otherwise: the sort that is fastest on the clean face and up to two others, at the roomiest places that the layer leaves, and the likeliest of a few sorts of attack on the inhibitor. For each, the precursor was lowered into the layer from up to 28 starts, held with its bonds half made, and annealed. The lowest structures were climbed to saddles, or scanned along those bonds. Where the top was low, the precursor was also drawn back out by stages, to look for a higher point on its way in. DFT then converged the best path's top and its products, but didn't follow the path between them. A saddle has a negative curvature in DFT along the reacting bonds, and may have soft unstable motions besides. Where none was reached, the top is a structure that springs held, without the springs' energy, which can lie above or below the true saddle. Where the way in has a top too, the values are for the one whose free energy at 500 K is estimated to be higher, and each rate takes whichever is higher by its own method and temperature. One search or more was repeated with springs that keep the face's reacting atoms or the attacked inhibitor in place, as its first path had strayed. That can also bar a real path, such as one that pulls an atom out of the face. A second learned potential also annealed some of the best structures, and its structure is used where DFT found that clearly lower. A lower pose or path, or another reaction altogether, may exist.", "warnings": "The optimiser's points go through the program's interface for dynamics, which can warn of a trajectory's energy whenever the search jumps to an unrelated structure. A real change of electronic state at a given structure shows against its single point, and is then listed as a doubt.", "states": "All of these are r²SCAN+rVV10's, unless a key names another method. An atom's number is its place in the cell, and a bonded neighbour is any atom within about 1.3 times the sum of the covalent radii, which at a saddle can be a mere contact. Energies count from the surface before the step, with any arriving gas far away. The dipole is the whole cell's, and is positive where its positive end is on top. The room above a site is the mean distance to the inhibitors' nearest heavy atom from points 1.5, 3 and 4.5 Å above it, each counted up to 6 Å. Positions are those of the precursor and the atoms that hold it, with the vacuum along +z.", "rates": "Rates are by transition-state theory, from each named method's energies on r²SCAN+rVV10's structures, with a value for each temperature. The spread is the range of the methods' logarithms. rev-vdW-DF2 and optB88-vdW are close kin, so their agreement shows little. Gases are ideal, with their translation, rigid rotation, symmetry number and spin. Estimated vibrations come from a rule of ours, which turns a gas's rigid motions into soft vibrations and is fitted to calculated ones, so their prefactors are only typical ones. On 919 calculated states, most of them outside that fit, it misses the free energy's thermal part by 12% on average (about 13-fold in a rate at 280 °C), and by far more with bulky ligands, so it's shifted to match a like calculated state where there is one. For a bulky precursor that is bonded or reacting on an insulator's layer, that shift instead comes from fits of ours to how tightly its structure is held, made on about 4,000 calculated states. With each face left out in turn, they miss those states' thermal part by 5% on average (about threefold in a rate at 250 °C). They're less sure in the most crowded states, and at a top that is no saddle. On a conductor's layer the same fits are used, and are less sure, since they were made on insulators. They're corrected there by half of their mean miss on the clean face, for that precursor or else for others. Every site is taken to cover 0.2 nm², to match the calculated one, to ignore its neighbours and to trap each molecule that strikes it while it's empty. Desorption follows from that by detailed balance. “At once” marks a constant over kT/h, about 10¹³ s⁻¹, where this theory fails and no spread is given. A reaction's rate is how fast an unreacted site is converted for good, if that were its only reaction. A product can fall back until its by-product leaves, or until a further step uses it up, which is assumed to take a second. Only the time that a site spends unreacted is counted, so a rate can exceed that step's. An H atom that splits off an arriving molecule on a metal is assumed not to return. The rate includes the wait for a molecule, so it can't exceed the collisions, and methods that all reach that limit may still differ on the barrier. Tunnelling, other conformers and a weakly bound molecule's free gliding are left out, so the spread isn't the whole error. These are single steps on an ideal face, and not rates of growth."}, "known_errors": ["This method's transition states missed our check against measurements: r²SCAN+rVV10 put 18 of 19, mostly of small molecules on silicon and metals, lower against the gas than experiments do, and was off by 0.38 eV on average (76% of their mean size, or 3.7 decades in a rate at 250 °C), and rev-vdW-DF2 by 0.30 eV (59%). A second check judged r²SCAN+rVV10's mean errors by pass marks that we fixed beforehand. Its measurements are mostly of small molecules, and its desorptions mostly of weakly bound ones, near 200 K. The 55 free-energy barriers to desorption from metals were 22% off, mostly too high, which passes, but is no better than guessing one value for all (rev-vdW-DF2 was 30% off, mostly too low, and misses). Without Au and Ag r²SCAN+rVV10's error is 32%, which would miss. The 31 on bare oxides and graphite were 18% off, which passes (rev-vdW-DF2 was 29% off, and misses). The 20 prefactors of desorption were 1.5 decades off, mostly too high, which only just passes, but is no better than guessing one value for all. The 16 free-energy barriers to a first reaction on metals were 26% off, mostly too low, which misses (rev-vdW-DF2 was 26% off, mostly too low, and misses). The 14 free-energy barriers to a layer's decomposition on metals were 51% off, mostly too high, which misses, and is no better than guessing one value for all (rev-vdW-DF2 was 50% off, and misses). The worst was four times too high, in a perfect layer that left its fragments no free site, and 3 more layers gave no value. The 10 chances that a precursor reacts at a collision were 4.2 decades off, too high in 8, which misses, and is no better than guessing one value for all (rev-vdW-DF2 was 4.0 decades off, too high in 8, and misses). About half of those references are our estimates from the dose that saturates a face, whereas the calculation is for its best site. The 12 chances that H₂ or CH₄ reacts at a collision with a metal were 1.6 decades off, too high in 12, which passes (rev-vdW-DF2 was 1.0 decades off, too high in 10, and passes). The 43 full layers' densities were 27% off, which misses. On metals the outcome was right for 42 of 43 molecules that react on heating, and 18 of 27 that leave whole, which misses. Another 5 of its slowest cases hadn't ended. No rate was checked for a precursor of Mo, Ru or Hf, on a native oxide, or for any precursor on a layer.", "The layer is one packing in a small periodic cell, on an ideal slab, and a missing molecule repeats in every cell. A real layer has a range of gaps, and boundaries and dirt, and can spread aside to make room. A co-reactant can also change it, as by hydrolysing a silane's remaining ligands. So these numbers don't say whether a real film grows. No barrier in a layer has been checked against a measurement.", "Forty cases on layers were searched again, from another seed and with twice the effort. In r²SCAN+rVV10, 76 bound states moved by 0.06 eV on average (5% of the binding), and three were lower by 0.2 to 0.9 eV. 126 reactions' tops moved by 0.15 eV (13% of their mean distance from the gas's level): 12 were lower by 0.2 to 1.3 eV, and 14 higher by 0.2 to 1.0. So the fastest rate at 250 °C moved over a hundredfold on 17 of 75 faces. Both searches share their potentials and their rules for sites, and can miss the same path.", "Outside the rates, energies are electronic ones, extrapolated to no smearing, with no zero-point, thermal or entropy terms and no spin–orbit coupling. They hold for this slab and coverage, and the slab's size wasn't varied for this case.", "These are calculated steps on ideal slabs, and no forecast of whether or where a film grows, even where the methods agree. A rule that we built on such steps called 22 of 50 published cases of selective deposition rightly (44%), where always saying “no selectivity” gets 25."], "on_the_full_layer": {"the_layer_alone": {"room_above_the_roomiest_site_Å": 2.1, "work_function_eV": 3.33, "dipole_e_Å": 1.32}, "binding": {"value": {"quantity": "adsorption energy of the whole precursor, which is negative where it binds", "eV": {"r²SCAN+rVV10": -0.75, "optB88-vdW": -0.93, "rev-vdW-DF2": -0.63, "r²SCAN+rVV10 on a finer k-mesh": -0.78}, "agreement": "The slab's 3 methods with dispersion agree on the sign, and span 0.30 eV, or 40% of r²SCAN+rVV10's value."}, "held_by": "no bond or hydrogen bond, going by distances", "shortest_distances_Å": {"its Hf to an inhibitor's H": 2.98}, "height_of_its_Hf_above_the_undisturbed_layer's_highest_heavy_atom_Å": 3.6, "bader_charge_of_the_bound_molecule_e": 0.01}, "reactions": [{"sort": "scission of one of its C–H bonds", "equation": "HfCp(NMe₂)₃ → C₁₁H₂₂HfN₃* + H*, by C–H scission", "outcome": "DFT converged a saddle, which in the learned potential leads from the whole precursor to the products.", "doubts": ["Some of these results are doubtful; see the notes after them."], "values": [{"quantity": "energy of the saddle, from the layer and the gas apart", "eV": {"r²SCAN+rVV10": 1.45, "optB88-vdW": 1.33, "rev-vdW-DF2": 1.59, "r²SCAN+rVV10 on a finer k-mesh": 1.42}, "agreement": "The slab's 3 methods with dispersion agree on the sign, and span 0.26 eV, or 18% of r²SCAN+rVV10's value."}, {"quantity": "barrier, from the bound precursor to the saddle", "eV": {"r²SCAN+rVV10": 2.2, "optB88-vdW": 2.26, "rev-vdW-DF2": 2.22, "r²SCAN+rVV10 on a finer k-mesh": 2.2}, "agreement": "The slab's 3 methods with dispersion span 0.06 eV, or 3% of r²SCAN+rVV10's value."}, {"quantity": "that top less the same reaction's on the clean face, each from its own reactants apart, in its own cell and at its own best site, which needn't be the same one", "eV": {"r²SCAN+rVV10": 2.09, "optB88-vdW": 1.87, "rev-vdW-DF2": 1.93}, "agreement": "The slab's 3 methods with dispersion agree on the sign, and span 0.22 eV, or 11% of r²SCAN+rVV10's value."}, {"quantity": "reaction energy with all the products on the surface, from the layer and the gas apart", "eV": {"r²SCAN+rVV10": 0.61, "optB88-vdW": 0.46, "rev-vdW-DF2": 0.72, "r²SCAN+rVV10 on a finer k-mesh": 0.58}, "agreement": "The slab's 3 methods with dispersion agree on the sign, and span 0.26 eV, or 43% of r²SCAN+rVV10's value."}], "states": [{"state": "the reaction's top", "energy_eV": 1.45, "lengths_Å": {"C176–H180": 1.86, "H180–Cu97": 1.98, "C176–Cu97": 3.59}, "height_of_its_Hf_above_the_undisturbed_layer's_highest_heavy_atom_Å": 2.5, "bonded_neighbours_Å": {"Cu97": "9 Cu at 2.40 to 2.61, S120 2.54", "C176": "H181 1.08, H182 1.09, N175 1.33", "H180": "Cu98 1.69"}, "bader_charges_e": {"Cu97": 0.14, "C176": 0.55, "H180": -0.2}, "work_function_eV": 2.56, "dipole_e_Å": 1.94}, {"state": "the products on the surface", "energy_eV": 0.61, "lengths_Å": {"C176–H180": 2.78, "H180–Cu97": 1.66, "C176–Cu97": 3.91}, "height_of_its_Hf_above_the_undisturbed_layer's_highest_heavy_atom_Å": 2.9, "bonded_neighbours_Å": {"Cu97": "H180 1.66, 9 Cu at 2.46 to 2.55, S120 2.59", "C176": "H181 1.09, H182 1.09, N175 1.41, S135 1.93", "H180": "Cu97 1.66, Cu98 1.70, Cu93 1.73"}, "bader_charges_e": {"Cu97": 0.16, "C176": 0.38, "H180": -0.29}, "work_function_eV": 2.93, "dipole_e_Å": 1.64}], "positions_Å": {"the reaction's top": "Cu97 7.34 0.07 12.22; Cu98 9.43 1.25 12.19; Hf154 10.37 1.28 18.00; C155 9.46 2.91 19.64; C156 8.75 3.12 18.43; C157 9.66 3.66 17.49; C158 10.92 3.77 18.11; C159 10.80 3.30 19.44; H160 9.05 2.51 20.56; H161 7.71 2.91 18.26; H162 9.44 3.90 16.46; H163 11.83 4.13 17.64; H164 11.60 3.23 20.17; C165 11.06 -1.03 19.98; N166 10.06 -0.16 19.40; C167 8.81 -0.29 20.12; H168 10.75 -2.08 19.92; H169 11.23 -0.80 21.04; H170 12.01 -0.92 19.46; H171 8.03 0.36 19.71; H172 8.92 -0.05 21.19; H173 8.42 -1.32 20.06; C174 7.98 -0.35 16.91; N175 8.99 0.59 16.42; C176 8.60 1.28 15.35; H177 7.57 -0.91 16.07; H178 7.14 0.19 17.39; H179 8.41 -1.04 17.63; H180 8.61 0.74 13.58; H181 9.21 2.10 15.01; H182 7.55 1.29 15.08; C183 13.59 1.77 17.92; N184 12.34 1.07 17.72; C185 12.53 -0.13 16.91; H186 14.33 1.11 18.39; H187 13.45 2.63 18.58; H188 14.01 2.12 16.97; H189 11.56 -0.62 16.72; H190 12.95 0.10 15.92; H191 13.18 -0.86 17.41"}, "notes_on_the_results": {"doubts": ["The search moved inhibitors by up to 1.7 Å across the face, and the energies include that. No barrier to those moves was calculated, so the layer may block more than this shows.", "Bonds that the equation doesn't show have changed in the products on the surface (S135–C176 formed), and its energy includes that."]}}, {"sort": "scission of its Hf–NMe₂ bond", "equation": "HfCp(NMe₂)₃ → Hf(C₅H₅)(NMe₂)₂* + NMe₂*", "outcome": "Its products didn't keep their bonds as DFT relaxed them."}, {"sort": "an attack on the inhibitor", "equation": "[CH₃S]* + HfCp(NMe₂)₃ → NMe₂* + [CH₃S]Hf(C₅H₅)(NMe₂)₂", "outcome": "The potential's only paths drew an inhibitor or the face's own atom out through the layer, bonded two inhibitors, or moved a ligand within the precursor."}], "not_searched": ["The clean face's reaction HfCp(NMe₂)₃ → Hf(NMe₂)₃* + C₅H₅* wasn't searched here."], "rates": {"celsius": [150, 250, 350], "gas_pressure_Pa": 10, "log10_collisions_with_a_site_per_second": [4.1, 4.1, 4.0], "the_whole_molecule": {"vibrations": "estimated", "entropy_of_adsorption_J_per_mol_K_at_250_C_and_1_bar": -215, "desorption": {"log10_prefactor_per_second_at_250_C": 19.1, "arrhenius_activation_energy_eV_at_250_C": {"r²SCAN+rVV10": 0.64, "optB88-vdW": 0.81}, "log10_rate_constant_per_second": {"r²SCAN+rVV10": [11.5, 13.0, "at once"], "rev-vdW-DF2": [12.9, "at once", "at once"], "optB88-vdW": [9.4, 11.3, 12.5], "spread": [3.5, null, null]}}, "log10_share_of_sites_taken_if_it_did_not_react": {"r²SCAN+rVV10": [-7.4, -8.9, -9.9], "rev-vdW-DF2": [-8.8, -10.0, -10.8], "optB88-vdW": [-5.3, -7.2, -8.5], "spread": [3.5, 2.8, 2.3]}}, "reactions": [{"equation": "HfCp(NMe₂)₃ → C₁₁H₂₂HfN₃* + H*, by C–H scission", "note": "By r²SCAN+rVV10 at 150 °C its H could return within a second, so its rate holds only if that H is carried off.", "vibrations": "estimated", "over_its_transition_state_from_the_bound_molecule": {"log10_prefactor_per_second_at_250_C": 11.8, "arrhenius_activation_energy_eV_at_250_C": {"r²SCAN+rVV10": 2.07, "rev-vdW-DF2": 2.1, "optB88-vdW": 2.14}, "log10_rate_constant_per_second": {"r²SCAN+rVV10": [-12.9, -8.2, -5.0], "rev-vdW-DF2": [-13.2, -8.4, -5.2], "optB88-vdW": [-13.6, -8.8, -5.5], "spread": [0.7, 0.6, 0.5]}}, "log10_reverse_rate_constant_per_second": {"r²SCAN+rVV10": [2.6, 4.6, 5.9], "rev-vdW-DF2": [2.2, 4.2, 5.6], "optB88-vdW": [2.0, 4.1, 5.5], "spread": [0.6, 0.5, 0.4]}, "log10_chance_that_a_colliding_molecule_reacts_before_it_leaves": {"r²SCAN+rVV10": [-24.4, -21.2, -18.9], "rev-vdW-DF2": [-26.1, -22.5, -20.1], "optB88-vdW": [-23.1, -20.1, -18.0], "spread": [3.0, 2.4, 2.1]}, "log10_rate_per_site_per_second_if_it_were_the_only_reaction": {"r²SCAN+rVV10": [-20.3, -17.1, -14.9], "rev-vdW-DF2": [-21.9, -18.4, -16.0], "optB88-vdW": [-18.9, -16.0, -14.0], "spread": [3.0, 2.4, 2.0]}}, {"equation": "[CH₃S]* + HfCp(NMe₂)₃ → NMe₂* + [CH₃S]Hf(C₅H₅)(NMe₂)₂, where the inhibitor's group is in square brackets", "note": "No path was found, so it has no rate."}]}}, "on_the_layer_with_one_molecule_missing": {"the_layer_alone": {"room_above_the_roomiest_site_Å": 2.9, "work_function_eV": 3.52, "dipole_e_Å": 1.16}, "binding": {"value": {"quantity": "adsorption energy of the whole precursor, which is negative where it binds", "eV": {"r²SCAN+rVV10": -0.89, "optB88-vdW": -1.07, "rev-vdW-DF2": -0.77, "r²SCAN+rVV10 on a finer k-mesh": -0.89}, "agreement": "The slab's 3 methods with dispersion agree on the sign, and span 0.30 eV, or 34% of r²SCAN+rVV10's value."}, "held_by": "no bond or hydrogen bond, going by distances", "shortest_distances_Å": {"its Hf to an inhibitor's H": 2.96}, "height_of_its_Hf_above_the_undisturbed_layer's_highest_heavy_atom_Å": 3.3, "bader_charge_of_the_bound_molecule_e": 0.01}, "reactions": [{"sort": "scission of one of its C–H bonds", "equation": "HfCp(NMe₂)₃ → C₁₁H₂₂HfN₃* + H*, by C–H scission", "outcome": "DFT converged a saddle.", "doubts": ["Some of these results are doubtful; see the notes after them."], "values": [{"quantity": "energy of the saddle, from the layer and the gas apart", "eV": {"r²SCAN+rVV10": 0.04, "optB88-vdW": -0.01, "rev-vdW-DF2": 0.25, "r²SCAN+rVV10 on a finer k-mesh": 0.01}, "agreement": "The slab's 3 methods with dispersion lie on both sides of zero, and span 0.26 eV, about a value near zero."}, {"quantity": "barrier, from the bound precursor to the saddle", "eV": {"r²SCAN+rVV10": 0.92, "optB88-vdW": 1.06, "rev-vdW-DF2": 1.02, "r²SCAN+rVV10 on a finer k-mesh": 0.9}, "agreement": "The slab's 3 methods with dispersion span 0.14 eV, or 15% of r²SCAN+rVV10's value."}, {"quantity": "that top less the same reaction's on the clean face, each from its own reactants apart, in its own cell and at its own best site, which needn't be the same one", "eV": {"r²SCAN+rVV10": 0.68, "optB88-vdW": 0.53, "rev-vdW-DF2": 0.6}, "agreement": "The slab's 3 methods with dispersion agree on the sign, and span 0.15 eV, or 22% of r²SCAN+rVV10's value."}, {"quantity": "reaction energy with all the products on the surface, from the layer and the gas apart", "eV": {"r²SCAN+rVV10": -0.05, "optB88-vdW": -0.14, "rev-vdW-DF2": 0.14, "r²SCAN+rVV10 on a finer k-mesh": -0.08}, "agreement": "The slab's 3 methods with dispersion disagree on the sign, and span 0.28 eV, about a value near zero."}], "states": [{"state": "the reaction's top", "energy_eV": 0.04, "lengths_Å": {"C171–H175": 1.83, "H175–Cu85": 1.74, "C171–Cu85": 3.05}, "height_of_its_Hf_above_the_undisturbed_layer's_highest_heavy_atom_Å": 2.3, "bonded_neighbours_Å": {"Cu85": "H175 1.74, 9 Cu at 2.43 to 2.55", "C171": "H176 1.09, H177 1.09, N170 1.33", "H175": "Cu85 1.74, Cu104 1.82"}, "bader_charges_e": {"Cu85": 0.08, "C171": 0.57, "H175": -0.23}, "work_function_eV": 2.76, "dipole_e_Å": 1.79}, {"state": "the products on the surface", "energy_eV": -0.05, "lengths_Å": {"C171–H175": 2.47, "H175–Cu85": 1.73, "C171–Cu85": 3.28}, "height_of_its_Hf_above_the_undisturbed_layer's_highest_heavy_atom_Å": 2.5, "bonded_neighbours_Å": {"Cu85": "H175 1.73, 9 Cu at 2.46 to 2.55", "C171": "H177 1.09, H176 1.09, N170 1.29", "H175": "Cu104 1.71, Cu85 1.73, Cu105 1.75"}, "bader_charges_e": {"Cu85": 0.09, "C171": 0.66, "H175": -0.3}, "work_function_eV": 2.4, "dipole_e_Å": 2.08}], "positions_Å": {"the reaction's top": "Cu85 2.86 5.04 12.14; Cu104 0.76 6.28 12.16; Hf149 1.57 5.04 17.81; C150 3.51 4.04 18.98; C151 3.83 4.05 17.60; C152 2.95 3.14 16.94; C153 2.11 2.57 17.92; C154 2.44 3.14 19.17; H155 3.99 4.64 19.74; H156 4.59 4.64 17.11; H157 2.92 2.94 15.88; H158 1.32 1.86 17.72; H159 1.96 2.93 20.12; C160 2.95 7.45 18.93; N161 1.74 6.65 19.03; C162 0.90 7.09 20.12; H163 3.55 7.41 19.85; H164 2.71 8.51 18.75; H165 3.57 7.12 18.10; H166 0.01 6.46 20.19; H167 0.58 8.13 19.99; H168 1.42 7.03 21.09; C169 1.32 7.50 15.93; N170 1.88 6.15 15.97; C171 2.81 5.95 15.04; H172 0.88 7.77 16.90; H173 0.54 7.53 15.16; H174 2.08 8.24 15.67; H175 2.11 6.04 13.35; H176 3.26 4.97 14.93; H177 3.38 6.81 14.68; C178 -1.26 5.45 17.72; N179 -0.31 4.46 18.22; C180 -1.02 3.35 18.82; H181 -1.85 5.89 18.53; H182 -1.95 5.00 17.00; H183 -0.75 6.27 17.19; H184 -1.64 3.70 19.66; H185 -1.69 2.86 18.10; H186 -0.32 2.61 19.20"}, "notes_on_the_results": {"doubts": ["Its saddle wasn't followed down to the reactants and the products.", "Its product has a HfC₁₁H₂₂N₃ with no bond to the face or the layer. Whether that would stay wasn't calculated.", "The search moved inhibitors by up to 1.8 Å across the face, and the energies include that. No barrier to those moves was calculated, so the layer may block more than this shows."]}}, {"sort": "scission of its Hf–NMe₂ bond", "equation": "HfCp(NMe₂)₃ → Hf(C₅H₅)(NMe₂)₂* + NMe₂*"}, {"sort": "an attack at the S that anchors the inhibitor, with a ligand going to the face's Cu", "equation": "[CH₃S]* + HfCp(NMe₂)₃ → NMe₂* + [CH₃S]Hf(C₅H₅)(NMe₂)₂", "outcome": "DFT converged a saddle. On the way in between the inhibitors, the potential found no hump that lay above both its own top of the reaction and a level 1.1 eV under the gas.", "doubts": ["Some of these results are doubtful; see the notes after them."], "values": [{"quantity": "energy of the saddle, from the layer and the gas apart", "eV": {"r²SCAN+rVV10": 0.63, "optB88-vdW": 0.66, "rev-vdW-DF2": 0.94, "r²SCAN+rVV10 on a finer k-mesh": 0.63}, "agreement": "The slab's 3 methods with dispersion agree on the sign, and span 0.31 eV, or 49% of r²SCAN+rVV10's value."}, {"quantity": "barrier, from the bound precursor to the saddle", "eV": {"r²SCAN+rVV10": 1.52, "optB88-vdW": 1.73, "rev-vdW-DF2": 1.71, "r²SCAN+rVV10 on a finer k-mesh": 1.52}, "agreement": "The slab's 3 methods with dispersion span 0.21 eV, or 14% of r²SCAN+rVV10's value."}, {"quantity": "reaction energy with all the products on the surface, from the layer and the gas apart", "eV": {"r²SCAN+rVV10": 0.21, "optB88-vdW": 0.22, "rev-vdW-DF2": 0.52, "r²SCAN+rVV10 on a finer k-mesh": 0.2}, "agreement": "The slab's 3 methods with dispersion agree on the sign, and span 0.31 eV, or 148% of r²SCAN+rVV10's value."}, {"quantity": "reaction energy with its last product in the gas, from the layer and the gas apart", "eV": {"r²SCAN+rVV10": 0.82, "optB88-vdW": 0.84, "rev-vdW-DF2": 0.86, "r²SCAN+rVV10 on a finer k-mesh": 0.83}, "agreement": "The slab's 3 methods with dispersion agree on the sign, and span 0.04 eV, or 5% of r²SCAN+rVV10's value."}], "states": [{"state": "the reaction's top", "energy_eV": 0.63, "lengths_Å": {"Hf149–S140": 2.62, "Hf149–N161": 3.69, "N161–Cu104": 1.95}, "height_of_its_Hf_above_the_undisturbed_layer's_highest_heavy_atom_Å": 1.5, "bonded_neighbours_Å": {"Cu104": "N161 1.95, 9 Cu at 2.45 to 2.67", "S140": "C139 1.83, Cu100 2.50, Cu82 2.50, Hf149 2.62", "Hf149": "N170 2.01, N179 2.06, C150 2.46, C151 2.48, C154 2.49, C153 2.50, C152 2.51, C169 2.78, S140 2.62", "N161": "C160 1.45, C162 1.45, Cu104 1.95"}, "bader_charges_e": {"Cu104": 0.23, "S140": -0.52, "Hf149": 2.29, "N161": -1.07}, "work_function_eV": 2.89, "dipole_e_Å": 1.68}, {"state": "the products on the surface", "energy_eV": 0.21, "lengths_Å": {"Hf149–S140": 2.6, "Hf149–N161": 4.48, "N161–Cu104": 2.03}, "height_of_its_Hf_above_the_undisturbed_layer's_highest_heavy_atom_Å": 1.6, "bonded_neighbours_Å": {"Cu104": "N161 2.03, 9 Cu at 2.46 to 2.59", "S140": "C139 1.83, Cu100 2.57, Cu82 2.65, Hf149 2.60", "Hf149": "N170 2.01, N179 2.05, C150 2.47, C151 2.49, C154 2.49, C153 2.50, C152 2.51, C169 2.78, S140 2.60", "N161": "C162 1.45, C160 1.46, Cu105 2.02, Cu104 2.03"}, "bader_charges_e": {"Cu104": 0.2, "S140": -0.56, "Hf149": 2.28, "N161": -1.11}, "work_function_eV": 2.89, "dipole_e_Å": 1.68}, {"state": "the surface without what leaves", "energy_eV": 0.82, "lengths_Å": {"N161–Cu104": 2.01}, "bonded_neighbours_Å": {"Cu104": "N161 2.01, 9 Cu at 2.47 to 2.61", "N161": "C162 1.45, C160 1.46, Cu104 2.01, Cu82 2.02"}, "bader_charges_e": {"Cu104": 0.19, "N161": -1.1}, "work_function_eV": 3.47, "dipole_e_Å": 1.2}], "notes_on_the_results": {"doubts": ["The surface without what leaves was built afresh from the undisturbed layer, which gave a lower form than the search's own. No path to that form was searched."]}}], "not_searched": ["The clean face's reaction HfCp(NMe₂)₃ → Hf(NMe₂)₃* + C₅H₅* wasn't searched here."], "rates": {"celsius": [150, 250, 350], "gas_pressure_Pa": 10, "log10_collisions_with_a_site_per_second": [4.1, 4.1, 4.0], "the_whole_molecule": {"vibrations": "estimated", "entropy_of_adsorption_J_per_mol_K_at_250_C_and_1_bar": -215, "desorption": {"log10_prefactor_per_second_at_250_C": 19.1, "arrhenius_activation_energy_eV_at_250_C": {"r²SCAN+rVV10": 0.77, "rev-vdW-DF2": 0.65, "optB88-vdW": 0.96}, "log10_rate_constant_per_second": {"r²SCAN+rVV10": [9.9, 11.7, 12.8], "rev-vdW-DF2": [11.3, 12.8, "at once"], "optB88-vdW": [7.7, 9.9, 11.4], "spread": [3.6, 2.9, null]}}, "log10_share_of_sites_taken_if_it_did_not_react": {"r²SCAN+rVV10": [-5.7, -7.6, -8.8], "rev-vdW-DF2": [-7.2, -8.8, -9.8], "optB88-vdW": [-3.6, -5.8, -7.3], "spread": [3.6, 3.0, 2.5]}}, "reactions": [{"equation": "HfCp(NMe₂)₃ → C₁₁H₂₂HfN₃* + H*, by C–H scission", "note": "By r²SCAN+rVV10 at 150 °C its H could return within a second, so its rate holds only if that H is carried off.", "vibrations": "estimated", "over_its_transition_state_from_the_bound_molecule": {"log10_prefactor_per_second_at_250_C": 12.4, "arrhenius_activation_energy_eV_at_250_C": {"r²SCAN+rVV10": 0.81, "rev-vdW-DF2": 0.91, "optB88-vdW": 0.95}, "log10_rate_constant_per_second": {"r²SCAN+rVV10": [2.7, 4.6, 5.8], "rev-vdW-DF2": [1.6, 3.7, 5.1], "optB88-vdW": [1.1, 3.3, 4.7], "spread": [1.6, 1.3, 1.1]}}, "log10_reverse_rate_constant_per_second": {"r²SCAN+rVV10": [11.2, 11.4, 11.6], "rev-vdW-DF2": [10.9, 11.2, 11.4], "optB88-vdW": [10.7, 11.0, 11.3], "spread": [0.5, 0.4, 0.3]}, "log10_chance_that_a_colliding_molecule_reacts_before_it_leaves": {"r²SCAN+rVV10": [-7.1, -7.1, -7.0], "rev-vdW-DF2": [-9.7, -9.2, -8.8], "optB88-vdW": [-6.6, -6.6, -6.6], "spread": [3.1, 2.6, 2.2]}, "log10_rate_per_site_per_second_if_it_were_the_only_reaction": {"r²SCAN+rVV10": [-3.0, -3.0, -3.0], "rev-vdW-DF2": [-5.6, -5.1, -4.7], "optB88-vdW": [-2.5, -2.6, -2.6], "spread": [3.1, 2.5, 2.1]}}, {"equation": "HfCp(NMe₂)₃ → Hf(C₅H₅)(NMe₂)₂* + NMe₂*"}, {"equation": "[CH₃S]* + HfCp(NMe₂)₃ → NMe₂* + [CH₃S]Hf(C₅H₅)(NMe₂)₂, where the inhibitor's group is in square brackets", "vibrations": "estimated", "over_its_transition_state_from_the_bound_molecule": {"log10_prefactor_per_second_at_250_C": 11.0, "log10_rate_constant_per_second": {"r²SCAN+rVV10": [-6.7, -3.4, -1.1], "rev-vdW-DF2": [-9.0, -5.2, -2.6], "optB88-vdW": [-9.2, -5.4, -2.7], "spread": [2.5, 2.0, 1.6]}}, "log10_rate_per_site_per_second_if_it_were_the_only_reaction": {"r²SCAN+rVV10": [-12.5, -10.9, -9.8], "rev-vdW-DF2": [-16.2, -13.9, -12.4], "optB88-vdW": [-12.8, -11.2, -10.1], "spread": [3.7, 3.0, 2.6]}}]}}, "run_times": ["annealing of the layer with the learned potential PET-MAD and D3(BJ), 2 runs (148 to 153 atoms): 693 to 1,092 s each on 16 vCPUs (AMD EPYC).", "search for the precursor's poses on the layer with the learned potential PET-MAD and D3(BJ), 2 runs (186 to 191 atoms): 1,035 to 1,197 s each on 16 vCPUs (Intel Xeon).", "search for the precursor's reaction in the layer with the learned potential PET-MAD and D3(BJ), 7 runs (186 to 191 atoms): 2,692 to 4,513 s each on 16 vCPUs (AMD EPYC, Intel Xeon).", "r²SCAN+rVV10 relaxation of a molecule in the DFT code, with the learned potential PET-MAD choosing the steps, 2 runs (34 to 38 atoms): 99 to 201 s each on 16 vCPUs (AMD EPYC, Intel Xeon).", "r²SCAN+rVV10 single point of a molecule in the DFT code, with a search for lower electronic states, 4 runs (34 to 38 atoms): 59 to 263 s each on 16 vCPUs (AMD EPYC, Intel Xeon).", "r²SCAN+rVV10 relaxation, with the learned potential PET-MAD choosing the steps, 22 runs (148 to 191 atoms): 60 to 1,229 s each on 16 vCPUs (AMD EPYC, Intel Xeon).", "anneals by molecular dynamics, and relaxations with a learned potential, and not DFT, 9 runs (186 to 191 atoms): 68 to 402 s each on one shared H100.", "r²SCAN+rVV10 single point, with a search for lower electronic states, 14 runs (148 to 191 atoms): 1,051 to 5,978 s each on 16 vCPUs (AMD EPYC, Intel Xeon).", "r²SCAN+rVV10 search for a saddle in the DFT code, with the learned potential PET-MAD choosing the steps, 7 runs (186 to 191 atoms): 654 to 4,575 s each on 16 vCPUs (AMD EPYC, Intel Xeon).", "rev-vdW-DF2 single point, with a search for lower electronic states, 6 runs (148 to 186 atoms): 517 to 1,935 s each on 16 vCPUs (AMD EPYC, Intel Xeon).", "optB88-vdW single point, with a search for lower electronic states, 7 runs (148 to 186 atoms): 547 to 1,597 s each on 16 vCPUs (AMD EPYC, Intel Xeon).", "r²SCAN+rVV10 single point, with a search for lower electronic states, 15 runs (148 to 191 atoms): 781 to 3,175 s each on 60 vCPUs (AMD EPYC, Intel Xeon).", "rev-vdW-DF2 single point of a molecule in the DFT code, with a search for lower electronic states, 2 runs (34 to 38 atoms): 35 to 83 s each on 16 vCPUs (AMD EPYC, Intel Xeon).", "optB88-vdW single point of a molecule in the DFT code, with a search for lower electronic states, 2 runs (34 to 38 atoms): 25 to 99 s each on 16 vCPUs (AMD EPYC, Intel Xeon).", "a run of the DFT code that needed more memory, 18 runs (186 to 191 atoms): 834 to 3,311 s each on 16 vCPUs (AMD EPYC, Intel Xeon).", "rev-vdW-DF2 single point, with a search for lower electronic states, 9 runs (186 to 191 atoms): 435 to 1,887 s each on 32 vCPUs (AMD EPYC, Intel Xeon).", "optB88-vdW single point, with a search for lower electronic states, 8 runs (186 to 191 atoms): 412 to 1,199 s each on 32 vCPUs (AMD EPYC, Intel Xeon).", "r²SCAN+rVV10 single point, with a search for lower electronic states (186 atoms): 833 s on 32 vCPUs (AMD EPYC)."]}